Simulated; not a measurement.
{"title": "The residual resistivity of Ta (bcc) with O between the sites, 3.0 for each 100 of all its sites", "composition, at.%": {"Ta": 97.1, "O": 2.9}, "the perfect crystal": "Ta (bcc), Im-3m (229)", "series": ["The residual resistivity of Ta (bcc) with O between the sites", "The residual resistivity of Ta (bcc) with defects, about 3 for each 100 of all the crystal's sites", "The residual resistivity of conductors with O between the sites, about 3 for each 100 of all the crystal's sites"], "method": "The Kubo–Greenwood formula, summed by our own script on the levels and velocities of plane-wave PAW DFT in VASP 6.6.1, in r²SCAN, PBEsol and LDA, all on structures that PBEsol relaxed at 520 eV on 2×2×2 k-points. Each method has one self-consistent run on each cell, on 8 other inequivalent k-points, at 400 eV, with a Gaussian smearing of 0.1 eV and the PBE PAW datasets O and Ta. The runs have no spin, and no moments were tried. A periodic cell conducts perfectly by itself, so each one's conductivity, as a mean over directions, was summed with an added scattering rate η of 0.1 to 0.5 eV (a Lorentzian's half width), and fitted to 1/(ρ + aη) + cη. The result is the cells' mean ρ, and the extrapolation is our own. The atoms are at rest, so it leaves out phonons, as well as grain boundaries, surfaces, spin–orbit coupling and localisation beyond the cell.", "structures found by": "Three supercells of different shapes each had 200 Ta sites. In each, 6 O atoms were put at random, but at least 2.45 Å apart, on images of one place. That place is the lowest that the learned potential PET-MAD found for a lone one, by relaxing it from 3 holes and points between neighbours. Each cell was shaken and relaxed on PET-MAD, and PBEsol then relaxed its atoms and its cell. The disorder is frozen in, and wasn't annealed. We didn't calculate whether the crystal would hold so much, or would hold it in this form, so a real film may instead have other defects, clusters or a second phase.", "our tests": "We compared about 680 of our results with about 3 defects for each 100 sites, in PBEsol, with the dilute limit by another method and program, which they needn't match exactly. In hosts with ample carriers, about 530 defects with no spin gave a median of 0.99 times that limit, with four fifths between 0.78 and 1.22 times, and all between 0.3 and 2.5. Another 70 weak scatterers, whose limit is under 5 µΩ·cm, gave 0.8 to 2.3 times, and 34 that were run with spin 0.2 to 1.9. In semimetals and other hosts with few carriers, 46 gave 0.1 to 3.3 times. That leaves out the cases that we call unresolved and ten whose guests lay in another place, and no larger amount was compared. The functionals share these errors, so their spread is no bound on them.", "lab check": "This method narrowly passed its lab check on crystals. r²SCAN (or PBEsol, for three with moments) was off by a factor of 1.32 on average, where our limit for passing is 1.35, against the measured residual resistivities of 21 crystals with 2 to 26% of vacancies or solutes. It gave 0.6 to 1.3 times the measured value, but 3.5 times for one nitride whose perfect crystal is unstable. It put in the right order all ten pairs that differ only in amount, and whose measured values differ by over 20%. None had interstitials or exchanged atoms, and none was of NiAl, TiN, Ru, Mo, Rh or Ir.", "results": {"r²SCAN": {"the residual resistivity, in µΩ·cm": 13.8, "the same from each cell alone, µΩ·cm": [13.4, 14.9, 13.0], "the same from η of 0.2 to 0.6 eV, µΩ·cm": 14.3, "the same for the perfect crystal, which should give zero, µΩ·cm": 0.0, "states at the Fermi level, per eV and atom": 1.1, "the perfect crystal's states there": 1.2}, "PBEsol": {"the residual resistivity, in µΩ·cm": 13.7, "the same from each cell alone, µΩ·cm": [13.7, 14.8, 12.6], "the same from η of 0.2 to 0.6 eV, µΩ·cm": 14.2, "the same for the perfect crystal, which should give zero, µΩ·cm": 0.0, "states at the Fermi level, per eV and atom": 1.1, "the perfect crystal's states there": 1.3}, "LDA": {"the residual resistivity, in µΩ·cm": 13.8, "the same from each cell alone, µΩ·cm": [14.1, 14.7, 12.5], "the same from η of 0.2 to 0.6 eV, µΩ·cm": 14.3, "the same for the perfect crystal, which should give zero, µΩ·cm": 0.0, "states at the Fermi level, per eV and atom": 1.1, "the perfect crystal's states there": 1.3}}, "the methods' range, as % of their mean": 1, "the resistivity over the number of defects for each 100 of all the sites, µΩ·cm": {"r²SCAN": 4.6, "PBEsol": 4.6, "LDA": 4.6}, "each element's rough share of the states at the Fermi level within the atoms' spheres, in r²SCAN, %": {"Ta": 100, "O": 0}, "the relaxed cells, in PBEsol": {"density, g/cm³": 17.0, "the perfect crystal's density, g/cm³": 17.1, "swelling over the perfect crystal with as many sites, % by volume (unsure by 0.5 points or more)": 1.1, "a guest's mean number of host atoms within 1.25 times its distance from the second nearest": {"Ta": 6.0}, "the largest principal strain of any cell against the perfect crystal, at equal volumes, % (unsure by up to 2 points)": 0.5, "rms move of the atoms from their sites, Å": 0.11, "shortest and typical distance from an atom of the first element to the nearest of the second, Å": {"O–O": [3.12, 4.55], "O–Ta": [2.0, 2.02], "Ta–Ta": [2.61, 2.8]}}, "the first cell": {"vectors, Å": [[-3.303, -6.555, -13.135], [3.289, -13.093, 6.563], [-14.843, -1.646, 4.924]], "atoms, Å": [["O", -9.99, -8.18, 6.56], ["O", -8.25, -13.09, -6.58], ["O", -3.31, -16.38, 1.65], ["O", -11.62, -11.5, 3.22], ["O", -13.19, -18.03, -1.65], ["O", -6.6, -11.48, 4.94], ["Ta", -9.82, -19.67, -3.34], ["Ta", -8.21, -17.98, -4.94], ["Ta", -6.54, -16.33, -6.55], ["Ta", -6.58, -19.65, -3.29], ["Ta", -4.96, -18.03, -4.93], ["Ta", -3.33, -16.37, -6.56], ["Ta", -1.71, -14.7, -8.23], ["Ta", -1.71, -18.06, -4.91], ["Ta", -14.84, -14.73, -4.94], ["Ta", -13.26, -12.72, -6.57], ["Ta", -0.38, -16.39, -6.57], ["Ta", -13.2, -16.44, -3.25], ["Ta", -11.65, -14.78, -4.95], ["Ta", -10.26, -13.1, -6.58], ["Ta", -8.25, -11.5, -8.17], ["Ta", -6.59, -9.85, -9.83], ["Ta", -4.95, -8.22, -11.48], ["Ta", -13.2, -19.6, -0.04], ["Ta", -11.16, -18.01, -1.65], ["Ta", -9.84, -16.34, -3.36], ["Ta", -8.27, -14.69, -4.98], ["Ta", -6.22, -13.07, -6.57], ["Ta", -4.88, -11.4, -8.24], ["Ta", -3.29, -9.8, -9.86], ["Ta", -8.19, -17.99, -1.65], ["Ta", -6.61, -16.34, -3.31], ["Ta", -4.91, -14.73, -4.9], ["Ta", -3.26, -13.05, -6.58], ["Ta", -1.64, -11.41, -8.23], ["Ta", -4.99, -18.03, -1.69], ["Ta", -3.32, -16.37, -3.32], ["Ta", -1.68, -14.68, -4.91], ["Ta", -0.01, -16.36, -3.32], ["Ta", -16.52, -9.78, -6.57], ["Ta", -14.83, -8.16, -8.21], ["Ta", -14.91, -11.37, -4.9], ["Ta", -13.22, -9.74, -6.57], ["Ta", -11.5, -8.17, -8.21], ["Ta", -14.87, -14.73, -1.69], ["Ta", -13.23, -13.09, -3.31], ["Ta", -11.57, -11.36, -4.89], ["Ta", -9.89, -9.8, -6.57], ["Ta", -8.22, -8.22, -8.2], ["Ta", -6.61, -6.58, -9.85], ["Ta", -13.19, -16.41, -0.07], ["Ta", -11.52, -14.75, -1.72], ["Ta", -9.91, -13.09, -3.33], ["Ta", -8.23, -11.48, -4.97], ["Ta", -6.57, -9.81, -6.56], ["Ta", -4.95, -8.17, -8.21], ["Ta", -3.3, -6.54, -9.86], ["Ta", -11.52, -17.99, 1.63], ["Ta", -9.82, -16.32, 0.01], ["Ta", -8.23, -14.71, -1.69], ["Ta", -6.58, -13.06, -3.31], ["Ta", -4.88, -11.39, -4.9], ["Ta", -3.29, -9.77, -6.57], ["Ta", -1.66, -8.14, -8.2], ["Ta", -8.19, -17.99, 1.65], ["Ta", -6.58, -16.34, -0.01], ["Ta", -4.98, -14.67, -1.69], ["Ta", -3.29, -13.05, -3.29], ["Ta", -1.64, -11.42, -4.93], ["Ta", -3.32, -16.37, -0.38], ["Ta", -1.63, -14.7, -1.71], ["Ta", 0.01, -13.09, -3.31], ["Ta", -0.01, -16.38, -0.04], ["Ta", -14.85, -8.13, -4.92], ["Ta", -13.11, -6.56, -6.53], ["Ta", -14.85, -11.44, -1.68], ["Ta", -13.21, -9.76, -3.29], ["Ta", -11.51, -8.14, -4.92], ["Ta", -9.85, -6.54, -6.55], ["Ta", -13.24, -13.16, -0.1], ["Ta", -11.55, -11.45, -1.73], ["Ta", -9.87, -9.8, -3.31], ["Ta", -8.23, -8.18, -4.92], ["Ta", -6.6, -6.55, -6.57], ["Ta", -4.92, -4.94, -8.27], ["Ta", -13.2, -16.37, 3.24], ["Ta", -11.56, -14.75, 1.58], ["Ta", -9.86, -13.13, -0.1], ["Ta", -8.22, -11.45, -1.68], ["Ta", -6.59, -9.81, -3.29], ["Ta", -4.94, -8.15, -4.91], ["Ta", -3.3, -6.53, -6.57], ["Ta", -9.9, -16.35, 3.26], ["Ta", -8.22, -14.73, 1.64], ["Ta", -6.6, -13.09, 0.01], ["Ta", -4.95, -11.44, -1.63], ["Ta", -3.29, -9.79, -3.27], ["Ta", -1.66, -8.15, -4.93], ["Ta", -6.6, -16.35, 3.31], ["Ta", -4.92, -14.76, 1.65], ["Ta", -3.3, -13.08, -0.02], ["Ta", -1.63, -11.46, -1.66], ["Ta", -14.86, -11.45, 1.59], ["Ta", -1.7, -14.8, 1.62], ["Ta", -0.03, -13.12, -0.02], ["Ta", 1.6, -14.78, 1.63], ["Ta", -16.49, -6.54, -3.31], ["Ta", -14.85, -8.14, -1.65], ["Ta", -13.18, -6.51, -3.28], ["Ta", -13.24, -9.77, -0.08], ["Ta", -11.54, -8.15, -1.67], ["Ta", -9.88, -6.53, -3.27], ["Ta", -8.2, -4.87, -4.9], ["Ta", -13.21, -13.11, 3.24], ["Ta", -11.58, -11.48, 1.21], ["Ta", -9.87, -9.8, -0.06], ["Ta", -8.24, -8.2, -1.64], ["Ta", -6.6, -6.56, -3.25], ["Ta", -4.99, -4.89, -4.92], ["Ta", -11.6, -14.8, 4.92], ["Ta", -10.02, -13.14, 3.21], ["Ta", -8.27, -11.48, 1.62], ["Ta", -6.6, -9.84, 0.04], ["Ta", -4.96, -8.2, -1.62], ["Ta", -3.3, -6.55, -3.27], ["Ta", -1.68, -4.91, -4.92], ["Ta", -9.91, -16.4, 6.56], ["Ta", -8.27, -14.76, 4.92], ["Ta", -6.61, -13.09, 3.31], ["Ta", -4.95, -11.48, 1.65], ["Ta", -3.31, -9.83, 0.01], ["Ta", -1.64, -8.18, -1.64], ["Ta", -4.96, -14.72, 4.99], ["Ta", -3.25, -13.15, 3.27], ["Ta", -1.66, -11.49, 1.62], ["Ta", -0.04, -9.85, 0.0], ["Ta", -1.61, -14.75, 5.0], ["Ta", -0.02, -13.16, 3.27], ["Ta", 1.56, -11.56, 1.69], ["Ta", -14.86, -4.91, -1.66], ["Ta", -14.85, -8.18, 1.64], ["Ta", -13.2, -6.53, -0.01], ["Ta", -11.54, -4.9, -1.63], ["Ta", -13.2, -9.89, 3.26], ["Ta", -11.57, -8.19, 1.63], ["Ta", -9.9, -6.58, 0.03], ["Ta", -8.28, -4.96, -1.56], ["Ta", -6.59, -3.3, -2.89], ["Ta", -11.66, -11.58, 5.24], ["Ta", -10.03, -9.89, 3.26], ["Ta", -8.26, -8.23, 1.69], ["Ta", -6.6, -6.6, 0.06], ["Ta", -4.91, -4.98, -1.56], ["Ta", -3.31, -3.31, -3.26], ["Ta", -11.58, -14.82, 8.24], ["Ta", -9.95, -13.24, 6.67], ["Ta", -8.6, -11.58, 4.89], ["Ta", -6.64, -9.88, 3.33], ["Ta", -4.97, -8.21, 1.69], ["Ta", -3.31, -6.58, 0.03], ["Ta", -1.65, -4.94, -1.63], ["Ta", -8.24, -14.77, 8.22], ["Ta", -6.59, -13.1, 6.54], ["Ta", -4.59, -11.46, 4.92], ["Ta", -3.27, -9.8, 3.25], ["Ta", -1.66, -8.19, 1.63], ["Ta", 0.01, -6.56, -0.01], ["Ta", -3.26, -13.13, 6.62], ["Ta", -1.63, -11.48, 4.92], ["Ta", -0.04, -9.84, 3.28], ["Ta", -0.01, -13.15, 6.58], ["Ta", 1.55, -11.54, 4.93], ["Ta", -14.85, -4.95, 1.64], ["Ta", -13.22, -6.59, 3.28], ["Ta", -11.56, -4.93, 1.65], ["Ta", -9.9, -3.28, 0.02], ["Ta", -13.26, -9.84, 6.62], ["Ta", -11.57, -8.22, 4.97], ["Ta", -9.94, -6.56, 3.28], ["Ta", -8.26, -4.96, 1.68], ["Ta", -6.59, -3.32, 0.08], ["Ta", -11.63, -11.56, 8.3], ["Ta", -9.95, -10.18, 6.69], ["Ta", -8.4, -8.26, 4.95], ["Ta", -6.64, -6.6, 3.32], ["Ta", -4.95, -4.96, 1.71], ["Ta", -3.29, -3.32, 0.03], ["Ta", -1.64, -1.69, -1.63], ["Ta", -9.9, -13.1, 9.92], ["Ta", -8.21, -11.54, 8.25], ["Ta", -6.63, -9.88, 6.52], ["Ta", -4.96, -8.16, 4.97], ["Ta", -3.29, -6.56, 3.29], ["Ta", -1.64, -4.92, 1.64], ["Ta", 0.01, -3.29, 0.0], ["Ta", -1.6, -8.19, 4.88], ["Ta", 0.03, -6.53, 3.27], ["Ta", -13.21, -3.27, 3.29], ["Ta", -13.21, -6.53, 6.55], ["Ta", -11.62, -4.85, 4.88], ["Ta", -9.91, -3.27, 3.28], ["Ta", -8.23, -1.66, 1.66], ["Ta", -8.28, -4.83, 4.88], ["Ta", -6.58, -3.29, 3.29], ["Ta", -4.93, -1.67, 1.67], ["Ta", -3.32, -6.57, -13.12]]}, "run_times": ["relaxations with the learned potential PET-MAD, and not DFT, 5 runs (55 to 206 atoms): 25 to 104 s each on 4 vCPUs (AMD EPYC).", "PBEsol relaxation, in VASP, 8 runs (200 to 206 atoms): 633 to 6,037 s each on 32 vCPUs (AMD EPYC, Intel Xeon).", "r²SCAN single point with optical matrix elements, in VASP, 6 runs (200 to 206 atoms): 2,385 to 4,842 s each on 32 vCPUs (AMD EPYC).", "PBEsol single point with optical matrix elements, in VASP, 6 runs (200 to 206 atoms): 971 to 2,602 s each on 32 vCPUs (AMD EPYC).", "LDA single point with optical matrix elements, in VASP, 6 runs (200 to 206 atoms): 1,399 to 3,087 s each on 32 vCPUs (AMD EPYC, Intel Xeon)."]}